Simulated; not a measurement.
{"formula": "Sc3Cu4Ge2", "space_group": "P-62m", "property": "relaxed structure and formation energy", "method": {"name": "r²SCAN", "program": "dft", "known_error": "On alloys and other crystals with few anions or none in our tests, it missed measured formation enthalpies by 0.05 eV per atom and volumes by 1.5% on average. Its competing phases and elements may have used any of our builds. Put on one zero, their energies agreed within 0.13 meV per atom in nine of ten, but about one magnetic run in fifty ended in another state."}, "notes": ["A learned potential took the relaxation's first steps, and DFT finished it. No distortion of lower symmetry was looked for, except any that an order of spins or orbitals brings, so the crystal may be unstable against one.", "The hull is built from a list of measured and predicted phases of these elements, in the same method. Most of those were relaxed by a learned potential and then loosely by DFT, which in a few left the potential's cell as it was.", "In our tests the cohesive energies of 22 transition metals missed by 0.4 eV per atom on average, and a compound carries its elements' errors in proportion.", "The states at the Fermi level are averaged over about 0.1 eV.", "A label such as Cu1 counts that element's sites, in the structure's order.", "The formation energy is relative to hcp Sc (ferromagnetic in r²SCAN, unlike the real metal; the moments lower that metal by about 40 meV per Sc atom), fcc Cu and diamond Ge.", "Our list of phases has no other structure of this formula, so none was compared."], "structure": {"cell": {"a": 6.479, "c": 3.916}, "sites": [["Sc", "3f", 0.4098, 0, 0], ["Cu", "1a", 0, 0, 0], ["Cu", "3g", 0.7619, 0, 0.5], ["Ge", "2d", "1/3", "2/3", 0.5]], "relaxed_in": "r²SCAN", "before_relaxation": {"source": "a calculated one from the Alexandria database", "space_group": "P-62m", "cell": {"a": 6.544, "c": 3.927}, "sites": [["Sc", "3f", 0.4123, 0, 0], ["Cu", "1a", 0, 0, 0], ["Cu", "3g", 0.7598, 0, 0.5], ["Ge", "2d", "1/3", "2/3", 0.5]]}}, "values": {"formation_energy_eV_per_atom": -0.56, "energy_above_hull_meV_per_atom": 4, "cohesive_energy_eV_per_atom": 4.5, "band_gap_eV": 0.0, "states_at_fermi_level_per_eV_per_atom": 0.47, "unenhanced_sommerfeld_coefficient_mJ_per_K2_per_mol_of_atoms": 1.11, "density_g_per_cm3": 6.23, "volume_Å3_per_atom": 15.82, "magnetic_order": "none", "dimensions_of_bonding": 3, "is_polar": false, "nearest_neighbours_Å": {"Cu–Cu": 2.49, "Cu–Ge": 2.53, "Sc–Cu": 2.65}, "neighbours": {"Sc": "7 Cu (1 at 2.65, 2 at 3.01 and 4 at 3.03 Å), 4 Ge at 2.77 Å and 4 Sc at 3.39 Å", "Cu1": "6 Cu at 2.49 Å and 3 Sc at 2.65 Å", "Cu2": "4 Cu (2 at 2.49 and 2 at 2.67 Å), 2 Ge at 2.53 Å and 6 Sc (2 at 3.01 and 4 at 3.03 Å)", "Ge": "3 Cu at 2.53 Å and 6 Sc at 2.77 Å"}, "shortest_distances_of_other_pairs_Å": {"Ge–Ge": 3.74}, "lowest_mixture_of_other_formulas": [{"formula": "ScCuGe", "space_group": "P-62m", "share_of_atoms": 0.517, "formation_energy_eV_per_atom": -0.706, "structure_is_from": "the Materials Project"}, {"formula": "Sc2Cu7", "space_group": "C2/m", "share_of_atoms": 0.35, "formation_energy_eV_per_atom": -0.219, "structure_is_from": "our own calculations"}, {"formula": "Sc5Ge3", "space_group": "P6_3/mcm", "share_of_atoms": 0.133, "formation_energy_eV_per_atom": -0.919, "structure_is_from": "the Materials Project"}], "energy_above_that_mixture_meV_per_atom": 4}, "notes_on_the_results": {"notes": ["The relaxed crystal is itself among the listed phases, one from Alexandria.", "No lower state came from starting with parallel or opposed spins."]}, "run_times": {"relaxation_and_ground_state": ["The learned potential PET-MAD, first guess at the structure, which DFT may not use (9 atoms): 11 s on 4 vCPUs (AMD EPYC).", "r²SCAN single point, 9 runs: from 9 s (9 atoms, 324 k-points, light settings) to 46 s (18 atoms, 180 k-points, spin-polarised, light settings) on 4 vCPUs (AMD EPYC), summing to 3.1 min.", "r²SCAN single point, 3 runs (18 atoms, spin-polarised, light settings): from 18 s (162 k-points) to 27 s (180 k-points) on 16 vCPUs (AMD EPYC), summing to 68 s.", "r²SCAN relaxation (9 atoms, 360 k-points, 6 steps): 27 s on 4 vCPUs (AMD EPYC).", "r²SCAN relaxation (9 atoms, 832 k-points, 4 steps): 14 s on 16 vCPUs (AMD EPYC).", "r²SCAN single point with band energies (9 atoms, 360 k-points, bands at 144 k-points): 19 s on 4 vCPUs (AMD EPYC).", "Together these used 38 vCPU-minutes."]}}